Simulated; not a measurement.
{"formula": "C9H14O3", "space_group": "P-1", "property": "band gap under pressure", "method": {"name": "r²SCAN+rVV10, from cells of slightly less and more volume with the shape and atoms relaxed, at 0 K", "program": "dft", "known_error": "In our tests of r²SCAN on nine mostly stiff crystals without moments, the gap's dE/d ln V was on average 1.0 eV from the measured one and its dE/dP 7 meV per GPa, though a soft crystal's error per GPa can be many times that."}, "notes": ["Its molecules, chains or layers are only weakly bound to one another, so the modulus, and any slope per GPa, is rough.", "The remaining notes are on the crystal's structure and ground state.", "In a crystal of molecules, the gap in r²SCAN+rVV10 was typically 35 to 45% narrower than by G₀W₀ in our tests."], "caution": "Some of these results are doubtful; see the notes after them.", "values": {"gap_slope_with_pressure_meV_per_GPa": -32.7, "gap_slope_with_log_volume_eV": 0.4, "least_direct_gap_slope_with_log_volume_eV": 0.22, "hydrostatic_bulk_modulus_GPa": 12.2}, "structure": {"cell": {"a": 7.369, "b": 8.126, "c": 8.149, "alpha": 88.25, "beta": 80.36, "gamma": 67.51}, "sites": [["C", "2i", 0.0022, 0.474, 0.1694], ["C", "2i", 0.0775, 0.8355, 0.4156], ["C", "2i", 0.1083, 0.1093, 0.4826], ["C", "2i", 0.1404, 0.3747, 0.884], ["C", "2i", 0.1431, 0.3488, 0.0532], ["C", "2i", 0.186, 0.9441, 0.398], ["C", "2i", 0.2831, 0.7922, 0.9787], ["C", "2i", 0.3482, 0.7874, 0.7918], ["C", "2i", 0.4754, 0.6018, 0.7199], ["H", "2i", 0.0036, 0.4527, 0.3014], ["H", "2i", 0.1373, 0.7066, 0.3504], ["H", "2i", 0.1915, 0.7135, 1.0102], ["H", "2i", 0.1947, 0.9287, 0.0266], ["H", "2i", 0.2169, 0.8444, 0.7306], ["H", "2i", 0.2558, 0.2313, 0.0937], ["H", "2i", 0.2483, 0.2625, 0.6603], ["H", "2i", 0.3364, 0.1713, 0.3884], ["H", "2i", 0.3313, 0.899, 0.3195], ["H", "2i", 0.4131, 0.7378, 0.0409], ["H", "2i", 0.3929, 0.5147, 0.7419], ["H", "2i", 0.3879, 1.0187, 0.7789], ["H", "2i", 0.3923, 0.4543, 0.221], ["H", "2i", 0.4776, 0.3955, 0.4142], ["O", "2i", 0.2097, 0.2209, 0.4708], ["O", "2i", 0.2836, 0.2499, 0.7732], ["O", "2i", 0.4685, 0.8925, 0.7519]], "relaxed_in": "r²SCAN+rVV10", "starting_structure": "a measured one from the Crystallography Open Database"}, "ground_state": {"method": "r²SCAN+rVV10", "program": "dft", "energy_above_hull_meV_per_atom": 132, "band_gap_eV": 3.72, "magnetic_order": "none"}, "notes_on_the_results": {"notes": ["With 2% less and more volume (steps of 0.02 in ln V), and the shape and atoms relaxed, the pressure changes by +0.27 and −0.22 GPa, which is a bulk modulus of 12.2 GPa. Each 1% of volume changes a by 0.50%, b by 0.18% and c by 0.41%, and the angles too.", "The r²SCAN+rVV10 gap changes by −9 meV when squeezed and by +7 meV when stretched, so dE/d ln V is 0.40 eV and dE/dP is −32.7 meV per GPa.", "The least direct gap changes by −4 meV when squeezed and by +5 meV when stretched, so its dE/d ln V is 0.22 eV and its dE/dP is −17.6 meV per GPa.", "A slope of under 1 eV in the volume is within the method's error, so even its sign is unsure."]}, "run_times": {"this_property": ["r²SCAN+rVV10 relaxation in a fixed cell, 11 runs (52 atoms, 100 k-points): from 22 s (1 step) to 2.8 min (10 steps) on 16 vCPUs, summing to 15 min.", "r²SCAN+rVV10 single point with band energies, 3 runs (52 atoms): from 8 s to 18 s (both of those: 3×3×3 k-mesh, bands at 49 k-points) on 16 vCPUs, summing to 39 s.", "Together these used 4.1 vCPU-hours."]}}